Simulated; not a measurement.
{"formula": "K2UAs2Se6", "space_group": "P-1", "property": "band gap", "method": {"name": "HSE06, without phonons or spin–orbit coupling", "program": "dft", "known_error": "We have no test on such magnets, and in our tests on four magnetic dioxides of actinides HSE06 missed the measured gap by 0.3 eV on average."}, "notes": ["Whether the gap is direct is judged in the zone of the magnetic cell, which is twice as large as the crystal's primitive cell and folds its bands.", "Spin–orbit coupling, which is left out, splits a partly filled f shell, and may change this gap markedly.", "The remaining notes are on the crystal's structure and ground state.", "A partly filled 5f shell has several states in r²SCAN, and a calculation can end in one that is up to 0.1 eV per atom above the lowest, with another gap and another ranking of the magnetic orders. An order of the 5f electrons can distort a crystal far more here than it really does: in our tests it strained a cubic one by 3.5%.", "The ground state's moments on uranium are the spins alone, without the orbital moments that spin–orbit coupling brings. The real moments on uranium, and their order, may be quite different, or they may vanish.", "r²SCAN puts the filled 5f levels of uranium too high and the empty ones too low, so the real gap may be much wider than r²SCAN's.", "r²SCAN+rVV10 can choose the wrong magnetic order, or give one to a crystal that really has none."], "caution": "The crystal's structure or ground state is in some doubt; see the notes after the results.", "values": {"band_gap_eV": 2.3, "gap_type": "direct", "least_direct_gap_eV": 2.3, "band_gap_with_spin_orbit_eV": null}, "structure": {"cell": {"a": 7.029, "b": 7.073, "c": 8.138, "alpha": 79.92, "beta": 71.84, "gamma": 60.95}, "sites": [["K", "2i", 0.1968, 0.6616, 0.4958], ["U", "1a", 0, 0, 0], ["As", "2i", 0.3116, 0.3375, 0.0558], ["Se", "2i", 0.0305, 0.3599, 0.7905], ["Se", "2i", 0.2389, 0.0339, 0.2064], ["Se", "2i", 0.4162, 0.7005, 0.793]], "relaxed_in": "r²SCAN+rVV10", "starting_structure": "a calculated one from the Alexandria database"}, "ground_state": {"method": "r²SCAN+rVV10", "program": "dft", "energy_above_hull_meV_per_atom": 51, "band_gap_eV": 0.84, "band_gap_with_spin_orbit_eV": 0.68, "magnetic_order": "antiferromagnetic"}, "notes_on_the_results": {"notes": ["HSE06 with spin–orbit coupling isn't set up here for magnets. The change that the coupling makes in r²SCAN+rVV10 would leave a gap of 2.14 eV, but what it does to this partly filled shell there needn't hold in HSE06.", "The remaining notes are on the crystal's structure and ground state.", "The crystal's relaxation began in space group C2/m with 11 atoms in the primitive cell, and didn't keep that symmetry.", "The pattern of the opposed spins is in doubt, since the order that was lowest in rougher runs seems to lack a change of structure by which the ground state gained.", "The ground state's band edges weren't searched for again with spin–orbit coupling, so its gap with that may be too wide."]}, "run_times": {"this_property": ["HSE06 single point with band energies, 2 runs (22 atoms, 12 k-points, bands at 7 k-points, spin-polarised): 18 to 50 min each on 32 vCPUs.", "PBEsol+U single point, 2 runs (22 atoms, 4 k-points, spin-polarised): 14 s to 3.1 min each on 4 vCPUs (AMD EPYC).", "PBEsol+U search for the lowest filling of the orbitals (22 atoms, 4 k-points, spin-polarised, light settings): 3.9 min on 4 vCPUs (AMD EPYC).", "Together these used 37 vCPU-hours."]}}